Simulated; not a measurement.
{"formula": "Mg5Ni4Ag", "space_group": "P4/mmm", "property": "orbital make-up of the electronic states", "method": {"name": "r²SCAN, with Löwdin's projections of the states", "program": "our DFT code", "known_error": "In our tests on 61 crystals, our DFT code and VASP agreed within 0.05 eV on a centre and 1 point on a share nine times in ten, but another choice of orbitals often changes a share by 10 to 60% of itself, and typically moves a centre by 0.1 eV, or by 0.3 for an early metal's d and 0.7 for a metal's p."}, "notes": ["Our DFT code projects the states on free atoms' orbitals, made orthogonal by Löwdin's method, and our own script averages over energy, so counts and shares are approximate.", "A shell's centre is the mean energy of the middle 80% of its filled states, over all its element's atoms, and its marks are the means around their 10% and 90% points. Its count includes its share of the bonds, so a formally empty shell has one too.", "Energies are from the Fermi level, and states are counted down to −12 eV. A shell may have gaps between its marks, so its centre is a mean and needn't be a level. Weight in a distant band can pull a mark far out, and the centre too.", "Densities of states are of both spins, and are converged to about 5%, except beside narrow peaks and in dips. Those at the Fermi level are averaged over about 0.1 eV, so beside a steep edge they take in its tail."], "caution": "Some of these results are doubtful; see the notes after them.", "structure": {"cell": {"a": 3.015, "c": 16.045}, "sites": [["Mg", "1a", 0, 0, 0], ["Mg", "2g", 0, 0, 0.1884], ["Mg", "2g", 0, 0, 0.3784], ["Ni", "2h", 0.5, 0.5, 0.0936], ["Ni", "2h", 0.5, 0.5, 0.2818], ["Ag", "1d", 0.5, 0.5, 0.5]], "relaxed_in": "r²SCAN", "starting_structure": "a calculated one from the Alexandria database"}, "values": {"filled_shells": {"Ni 3d": {"electrons_per_atom": 9.1, "centre_eV": -1.65, "lower_mark_eV": -2.6, "upper_mark_eV": -1.0}, "Ag 4d": {"electrons_per_atom": 9.9, "centre_eV": -5.33, "lower_mark_eV": -6.1, "upper_mark_eV": -4.4}}, "states_at_the_fermi_level_per_eV_per_atom": 0.32, "mean_states_per_eV_per_atom_in_ranges_from_the_fermi_level": {"−1.5 to 0 eV": 1.34, "−0.3 to 0 eV": 0.37, "0 to 0.3 eV": 0.4, "0 to 1.5 eV": 0.35}, "shares_at_the_fermi_level_percent": {"Ni 3d": 44, "Ag 4d": 1, "the rest": 56}, "states_at_the_fermi_level_per_eV_per_atom_of_its_element": {"Ni 3d": 0.35, "Ag 4d": 0.027}}, "ground_state": {"method": "r²SCAN", "program": "our DFT code", "energy_above_hull_meV_per_atom": 52, "magnetic_order": "antiferromagnetic", "kind_of_order_is_decided_in_this_method": false}, "notes_on_the_results": {"notes": ["Within 1.5 eV of the Fermi level the density of states, per eV and atom and averaged over about 0.1 eV, is highest (3.50) at −1.35 eV. It stays above half of that from −1.73 to −1.02 eV, which reaches beyond those 1.5 eV. Within 1.5 eV of the Fermi level it is lowest (0.27) at the upper end of that range.", "The rest of the states lies in shells that aren't named, such as most elements' outer s, or in no orbital, as between the atoms. At the Fermi level it is so large that the named shells are a poor description. Most metals' empty p shells aren't projected on, so their neighbours' counts and shares take in part of that weight.", "The remaining notes are on the crystal's structure and ground state.", "The magnetic order is undecided, since the lowest states are too close to rank with confidence. DFT often gives a metal weak moments that the real one lacks, so this one's may not be real."]}, "run_times": {"this_property": ["Our DFT code, r²SCAN single point with density of states (20 atoms, 432 k-points, 1,452-point k-mesh for the density of states, spin-polarised): 97 s on 16 vCPUs (AMD EPYC)."]}}